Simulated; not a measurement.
{"formula": "ScS", "space_group": "P6_3/mmc", "property": "surface energy and work function", "of": {"face": "(0 0 0 1)", "termination": "half a plane of S, with Sc at 1.65 Å beneath it as cut"}, "method": {"name": "r²SCAN on a slab", "program": "dft", "known_error": "In our r²SCAN tests, work functions were 0.2 eV too low on average and up to 0.7 (37 faces of 16 crystals), and five elements' mean surface energies within 21% of measurement; compounds' are untested."}, "notes": ["The surface stress is rough: in our test on one face of a metal, it went from 0.8 to 1.9 N/m with the mesh and the thickness.", "The cut leaves half of one plane on each side, and a face that ends in a whole plane can have very different values.", "The cut breaks 26.1 Sc–S (2.67 Å) and 8.7 Sc–Sc (3.30 Å) bonds per nm², for the two new faces together.", "The slab is bare and stoichiometric. A learned potential (PET-OMat) chose its cut and starting positions, from which r²SCAN relaxed it. A reconstruction may have been missed, and no other thickness was tried."], "values": {"surface_energy_J_per_m2": 1.31, "work_function_eV": 4.72, "tensile_surface_stress_averaged_over_directions_N_per_m": 0.9, "outer_atoms_move_out_from_slab_middle_A": {"S": -0.11}}, "structure": {"cell": {"a": 3.641, "c": 12.365}, "sites": [["Sc", "4f", "1/3", "2/3", 0.6165], ["S", "2a", 0, 0, 0], ["S", "2c", "1/3", "2/3", 0.25]], "relaxed_in": "r²SCAN", "starting_structure": "a calculated one from the Open Quantum Materials Database", "slab": {"atoms": 16, "thickness_A": 12.4, "surface_cell": {"a": 3.64, "b": 6.31, "gamma": 90.0}}}, "ground_state": {"method": "r²SCAN", "program": "dft", "energy_above_hull_meV_per_atom": 0, "magnetic_order": "none"}, "run_times": {"this_property": ["The learned potential PET-OMat, first guess at the structure, which DFT may not use (8 atoms): 13 s on 4 vCPUs (AMD EPYC).", "The learned potential PET-OMat, screening and relaxations of candidate slabs, 3 runs (at most 112 atoms): from 19 s (1 face) to 2.9 min (13 faces) on 16 vCPUs (AMD EPYC), summing to 4.2 min.", "r²SCAN relaxation in a fixed cell, 4 runs (cell with vacuum): from 11 s (16 atoms, 60 k-points, 4 steps) to 76 s (64 atoms, 15 k-points, 5 steps) on 16 vCPUs (AMD EPYC), summing to 3.1 min.", "r²SCAN single point, 6 runs: from 17 s (16 atoms, 135 k-points, cell with vacuum) to 2.0 min (64 atoms, 40 k-points, cell with vacuum) on 16 vCPUs, summing to 5.7 min.", "r²SCAN single point, 2 runs (8 atoms): 48 s (1,575 k-points) and 84 s (1,650 k-points) on 4 vCPUs (AMD EPYC).", "Together these used 3.6 vCPU-hours.", "These runs were for 4 cuts of its faces together."]}}